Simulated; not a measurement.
{"formula": "SrAu2SiSe4", "space_group": "I222", "property": "electric field gradients and quadrupole couplings", "method": {"name": "r²SCAN+rVV10", "program": "dft", "known_error": "These runs use's own PAW data, which differ from the ground state's."}, "notes": ["The gradients are for atoms at rest. Vzz is the tensor's principal value of largest size. A coupling is the size of eQVzz/h, for the isotope's tabulated quadrupole moment Q (Stone, IAEA, INDC(NDS)-0833, 2021).", "Spin–orbit coupling is left out, which can move the gradients at and beside Au. In our tests it moved some heavy elements' by next to nothing, and Bi's in Bi₂Se₃ by over half."], "caution": "The crystal's structure or ground state is in some doubt; see the notes after the results.", "structure": {"cell": {"a": 6.576, "b": 7.699, "c": 8.185}, "sites": [["Sr", "2a", 0, 0, 0], ["Au", "4h", 0.5, 0.3099, 0], ["Si", "2d", 0, 0.5, 0], ["Se", "8k", 0.1938, 0.3285, 0.1693]], "relaxed_in": "r²SCAN+rVV10", "starting_structure": "a calculated one, made by putting other elements into a structure from the Materials Project or the Crystallography Open Database and relaxing it with the learned potential PET-OMat"}, "values": {"sites": {"Sr": {"Vzz_1e21_V_per_m2": -5.89, "asymmetry": 0.32, "isotope": "87Sr", "quadrupole_coupling_size_MHz": 43.4, "highest_NQR_line_MHz": 7.18}, "Au": {"Vzz_1e21_V_per_m2": -39.5, "asymmetry": 0.01, "Vzz_axis": "towards a neighbouring Se", "isotope": "197Au", "quadrupole_coupling_size_MHz": 522, "highest_NQR_line_MHz": 261}, "Si": {"Vzz_1e21_V_per_m2": 0.33, "asymmetry": 0.58}, "Se": {"Vzz_1e21_V_per_m2": -25.0, "asymmetry": 0.74}}}, "ground_state": {"method": "r²SCAN+rVV10", "program": "dft", "energy_above_hull_meV_per_atom": 49, "magnetic_order": "none"}, "notes_on_the_results": {"notes": ["Among the atoms of Au, Vzz lies along 2 different directions.", "By Löwdin's projections in the DFT code, Au's d orbitals hold 9.73 electrons, and dxy + dx²−y² − (dxz + dyz)/2 − dz² is +0.17, with z along the axis of Vzz. These counts move charge from anions to cations, so they compare only between sites with like neighbours, and to about 0.03 electron. A positive imbalance makes Vzz more positive, but uneven p orbitals, which aren't counted, often outweigh it.", "The gradient at Au is less sure than the known error says. Those of linear gold(I) were 11 to 38% too small, and those of square-planar gold(III) up to 1.9 mm/s off, most of all where the measured one is near zero.", "The remaining notes are on the crystal's structure and ground state.", "At its size, the gap in r²SCAN+rVV10 is typically 20 to 40% too narrow, by our tests, and can be under half the real one."]}, "run_times": {"this_property": ["r²SCAN+rVV10 single point with electric field gradients (8 atoms, 192 k-points): 25 s on 4 vCPUs (Intel Xeon).", "r²SCAN+rVV10 single point (8 atoms, 192 k-points): 32 s on 4 vCPUs (AMD EPYC).", "Together these used 3.8 vCPU-minutes."]}}